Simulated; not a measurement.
{"formula": "Gd6IrCl10", "space_group": "P-1", "property": "Mössbauer parameters", "of": {"nucleus": "193Ir"}, "method": {"name": "r²SCAN+rVV10", "program": "dft", "known_error": "These runs use the DFT code's usual PAW data, as the ground state did."}, "notes": ["The hyperfine field rests on the calculated magnetic order, leaves out its orbital and dipolar parts, which can be as large, and isn't given as a value. It has hardly been tested at this nucleus, and may be several times off.", "Spin–orbit coupling is left out, which can move the gradients at and beside Gd and Ir. In our tests it moved some heavy elements' by next to nothing, and Bi's in Bi₂Se₃ by over half.", "The gradients are those of the magnetic state, whose order, uneven filling of the orbitals or slight distortion can give a site a gradient or an asymmetry that the structure's symmetry forbids.", "The remaining notes are on the crystal's structure and ground state.", "r²SCAN+rVV10 can choose the wrong magnetic order, or give one to a crystal that really has none."], "caution": "The crystal's structure or ground state is in some doubt; see the notes after the results.", "structure": {"cell": {"a": 7.129, "b": 8.873, "c": 8.8, "alpha": 110.61, "beta": 108.24, "gamma": 96.95}, "sites": [["Gd", "2i", 0.018, 0.8925, 0.6861], ["Gd", "2i", 0.1398, 0.7463, 0.0539], ["Gd", "2i", 0.3911, 0.2057, 0.1618], ["Ir", "1a", 0, 0, 0], ["Cl", "2i", 0.0984, 0.836, 0.3745], ["Cl", "2i", 0.1868, 0.6339, 0.7316], ["Cl", "2i", 0.2565, 0.4568, 0.0771], ["Cl", "2i", 0.3789, 0.2895, 0.4809], ["Cl", "2i", 0.4412, 0.0765, 0.8267]], "relaxed_in": "r²SCAN+rVV10", "starting_structure": "a guess, made by putting other elements into another crystal's structure, and relaxing or resizing it with learned potentials"}, "values": {"sites": {"Ir": {"isomer_shift_mm_per_s": 3.78, "quadrupole_splitting_mm_per_s": 7.24, "Vzz_1e21_V_per_m2": 45.7, "asymmetry": 0.4, "Vzz_axis": "towards a neighbouring Gd", "contact_hyperfine_field_T": null}}}, "ground_state": {"method": "r²SCAN+rVV10", "program": "dft", "energy_above_hull_meV_per_atom": 20, "magnetic_order": "antiferromagnetic"}, "notes_on_the_results": {"notes": ["The parameters are for atoms at rest. Velocities are for the γ ray of 73 keV. The splitting has the sign of eQVzz, for the ground level's tabulated quadrupole moment Q of +751 mb (Stone, IAEA, INDC(NDS)-0833, 2021).", "At Ir the calculation gives a contact hyperfine field of size 50.4 T.", "By Löwdin's projections in the DFT code, Ir's d orbitals hold 7.85 electrons, and dxy + dx²−y² − (dxz + dyz)/2 − dz² is 0.00, with z along the axis of Vzz. These counts move charge from anions to cations, so they compare only between sites with like neighbours, and to about 0.03 electron. A positive imbalance makes Vzz more positive, but uneven p orbitals, which aren't counted, often outweigh it.", "The isomer shift is against Ir metal, from the density at the nucleus by a straight line that is fitted to the measured shifts of 7 sites. So few sites make the known error itself unsure, and five of them are complex ions, which we calculated in salts of our own choice.", "The remaining notes are on the crystal's structure and ground state.", "The ground state's band edges weren't searched for again with spin–orbit coupling, so its gap with that may be too wide.", "In r²SCAN+rVV10, a gap as narrow as this crystal's is often half the real one, or less."]}, "run_times": {"this_property": ["r²SCAN+rVV10 single point with electric field gradients (34 atoms, 126 k-points, spin-polarised): 9.8 min on 16 vCPUs (Intel Xeon).", "r²SCAN+rVV10 single point (34 atoms, 126 k-points, spin-polarised): 15 min on 16 vCPUs (AMD EPYC).", "Together these used 6.6 vCPU-hours."]}}